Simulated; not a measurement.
{"formula": "RbBiNb2O7", "space_group": "Pmc2_1", "property": "electric field gradients and quadrupole couplings", "method": {"name": "r²SCAN", "program": "dft", "known_error": "In our tests on 74 crystals, 83 quadrupole couplings of various elements lay typically 10% from the measured ones, and within 25% four times in five, though small ones can be far off."}, "notes": ["The gradients are for atoms at rest. Vzz is the tensor's principal value of largest size. A coupling is the size of eQVzz/h, for the isotope's tabulated quadrupole moment Q (Stone, IAEA, INDC(NDS)-0833, 2021, and for Bi arXiv:2503.19488). A site's number counts its element's sites in the structure's order. The gradients are calculated with harder PAW data than usual, which can change the gradients at elements other than Bi by about a tenth.", "Spin–orbit coupling is left out, which can move the gradients at and beside Bi. In our tests it moved some heavy elements' by next to nothing, and Bi's in Bi₂Se₃ by over half."], "caution": "Some of these results are doubtful; see the notes after them.", "structure": {"cell": {"a": 11.365, "b": 5.372, "c": 5.448}, "sites": [["Rb", "2a", 0, 0.2464, 0], ["Bi", "2b", 0.5, 0.2259, 0.0544], ["Nb", "4c", 0.2872, 0.2539, 0.49], ["O", "2b", 0.5, 0.1758, 0.4536], ["O", "4c", 0.1326, 0.2768, 0.4956], ["O", "4c", 0.3119, 0.0592, 0.1679], ["O", "4c", 0.3372, 0.4618, 0.7648]], "relaxed_in": "r²SCAN", "starting_structure": "a guess, made by putting other elements into another crystal's structure, and relaxing or resizing it with learned potentials"}, "values": {"sites": {"Rb": {"Vzz_1e21_V_per_m2": -1.19, "asymmetry": 0.89, "isotope": "87Rb", "quadrupole_coupling_size_MHz": 3.84, "highest_NQR_line_MHz": 2.16}, "Bi": {"Vzz_1e21_V_per_m2": 37.9, "asymmetry": 0.84, "Vzz_axis": "along a", "isotope": "209Bi", "quadrupole_coupling_size_MHz": 386, "highest_NQR_line_MHz": 60.6}, "Nb": {"Vzz_1e21_V_per_m2": 4.4, "asymmetry": 0.3, "isotope": "93Nb", "quadrupole_coupling_size_MHz": 34.0, "highest_NQR_line_MHz": 5.63}, "O1": {"Vzz_1e21_V_per_m2": 4.53, "asymmetry": 0.72, "isotope": "17O", "quadrupole_coupling_size_MHz": 2.8, "highest_NQR_line_MHz": 0.777}, "O2": {"Vzz_1e21_V_per_m2": -3.2, "asymmetry": 0.08, "isotope": "17O", "quadrupole_coupling_size_MHz": 1.98, "highest_NQR_line_MHz": 0.594}, "O3": {"Vzz_1e21_V_per_m2": -2.81, "asymmetry": 0.59, "isotope": "17O", "quadrupole_coupling_size_MHz": 1.74, "highest_NQR_line_MHz": 0.492}, "O4": {"Vzz_1e21_V_per_m2": 2.24, "asymmetry": 0.43, "isotope": "17O", "quadrupole_coupling_size_MHz": 1.38, "highest_NQR_line_MHz": 0.401}}}, "ground_state": {"method": "r²SCAN", "program": "dft", "energy_above_hull_meV_per_atom": 0, "magnetic_order": "none"}, "notes_on_the_results": {"notes": ["By Löwdin's projections, Bi's p orbital along the axis of Vzz holds 0.47 electrons, and the two across it 0.56 each on average. These counts move charge from anions to cations, so they compare only between sites with like neighbours, and to about 0.03 electron. In our tests an imbalance of under 0.2 electron followed the gradient poorly.", "Where the asymmetry is near 1, Vzz's sign and axis say little.", "The remaining notes are on the crystal's structure and ground state.", "Without spin–orbit coupling, a wide gap in r²SCAN of an oxide of Bi is typically within about 10% of the measured edge of absorption."]}, "run_times": {"this_property": ["r²SCAN single point with electric field gradients (22 atoms, 144 k-points, 800 eV cutoff): 46 s on 16 vCPUs (Intel Xeon).", "r²SCAN single point (22 atoms, 144 k-points): 22 s on 16 vCPUs (Intel Xeon).", "Together these used 18 vCPU-minutes."]}}